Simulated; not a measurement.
{"formula": "IrSi", "space_group": "Pnma", "property": "relaxed structure and ground state", "method": {"name": "r²SCAN", "program": "dft", "spin_orbit_shift_from": {"band gap": "r²SCAN+SOC", "formation energy": "r²SCAN+SOC"}, "in_general": "The crystal is relaxed with density functional theory in a plane-wave PAW code, using r²SCAN, a meta-GGA functional, with spin. DFT starts from a learned potential's guess (PET-MAD or PET-OMat) where that lies near the starting structure, and from the starting structure too where the guess goes far. A few collinear magnetic orders are tried wherever a moment survives, and the relaxation keeps the starting symmetry unless such an order lowers it. All this is at 0 K, for perfectly ordered crystals, without zero-point energy, spin–orbit coupling, a Hubbard U or long-range dispersion forces."}, "values": {"volume_Å3_per_atom": 14.12, "density_g_per_cm3": 12.95, "formation_energy_eV_per_atom": -0.731, "cohesive_energy_eV_per_atom": 6.63, "band_gap_eV": 0.0, "formation_energy_with_spin_orbit_eV_per_atom": -0.706, "band_gap_with_spin_orbit_eV": 0.0, "magnetic_order": "none"}, "structure": {"cell": {"a": 5.542, "b": 3.25, "c": 6.272}, "sites": [["Ir", "4c", 0.0012, 0.25, 0.2053], ["Si", "4c", 0.1813, 0.25, 0.563]], "relaxed_in": "r²SCAN", "starting_structure": "a measured one from the Crystallography Open Database", "before_relaxation": {"space_group": "Pnma", "cell": {"a": 5.558, "b": 3.211, "c": 6.273}, "sites": [["Ir", "4c", 0.005, 0.25, 0.2], ["Si", "4c", 0.19, 0.25, 0.57]]}}, "measured": ["Measured at an unlisted temperature: a = 5.558 Å, b = 3.211 Å and c = 6.273 Å (Korst et al., Journal of Physical Chemistry 61, 1541, 1957; COD 1527672). The relaxed volume is 0.9% larger. In the measured cell, the relaxed fractional coordinates put every atom within 0.07 Å of its measured place."], "notes_on_the_results": {"notes": ["Relaxed IrSi: space group Pnma, 8 atoms in the primitive cell, 14.12 Å³ per atom, 12.95 g/cm³", "Neighbours: Ir has 6 Si at 2.40 to 2.56 Å and 4 Ir (2 at 2.83 and 2 at 3.05 Å). Si has 6 Ir at 2.40 to 2.56 Å and 2 Si at 2.70 Å.", "Formation energy: −0.731 eV per atom, from fcc Ir (space group Fm-3m) and Si (space group Fd-3m).", "Cohesive energy: 6.63 eV per atom, from free atoms. The elements' own are Ir 7.12, Si 4.67. The calculated values leave out spin–orbit coupling, which lowers the cohesive energy of this crystal by 0.41 eV per atom, to 6.22. That estimate combines the change in its formation energy with those in the elements' own cohesive energies.", "Magnetism: no moments. No lower state came from starting with parallel spins.", "Band gap (r²SCAN): none, so it is a metal. The density of states at the Fermi level, averaged over about 0.1 eV, is 0.35 per eV per atom.", "In r²SCAN it is a metal with spin–orbit coupling and without it. The coupling raises the density of states at the Fermi level by 0.01 per eV per atom, to 0.36.", "In r²SCAN the coupling raises the formation energy by 0.025 eV per atom, to −0.706."]}, "run_times": {"this_calculation": ["r²SCAN single point, 5 runs (8 atoms): from 6 s to 14 s (both of those: 320 k-points, spin-polarised, light settings) on 4 vCPUs, summing to 48 s.", "r²SCAN relaxation (8 atoms, 320 k-points, 9 steps): 10 s on 4 vCPUs (AMD EPYC 9R45).", "r²SCAN single point with band energies (8 atoms, 400 k-points, bands at 325 k-points): 20 s on 4 vCPUs (Intel Xeon 6975P-C).", "r²SCAN single point with density of states (8 atoms, 250 k-points, 2,000-point k-mesh for the density of states): 13 s on 4 vCPUs (Intel Xeon 6975P-C).", "r²SCAN+SOC single point with density of states (8 atoms, 250 k-points, 2,000-point k-mesh for the density of states): 46 s on 4 vCPUs (AMD EPYC 9R45).", "Together these used 9.1 vCPU-minutes."]}}